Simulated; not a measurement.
{"formula": "Cs2AgI3", "space_group": "Pnma", "property": "electronic permittivity and Born charges", "method": {"name": "HSE06 perturbation theory, with the ions held, on the structure from r²SCAN+rVV10", "program": "dft", "known_error": "In our tests of HSE06 on 19 crystals without moments, the electronic permittivity was typically 2% from the measured one, and at worst 35% too low."}, "notes": ["The indices and the reflectance, at normal incidence, hold well below the gap and above the vibrations, and the polarisability is by Clausius and Mossotti's relation. A single permittivity is a mean over directions, and the single index and the reflectance follow from the mean electronic permittivity. The principal indices are listed lowest first, and the birefringence is their spread.", "Tensors have x along a and y in the plane of a and b, and a Born tensor is that of the atom at its site's listed position, with a row for each direction of the field. An element's sites are numbered in the structure's order.", "The structure's stability wasn't tested in HSE06.", "The values leave out spin–orbit coupling.", "The remaining notes are on the crystal's structure and ground state.", "r²SCAN+rVV10 puts Cu's and Ag's filled d levels too high, so such a compound's gap is typically 1 to 2 eV too narrow, and can close.", "With spin–orbit coupling a gap in r²SCAN+rVV10 is usually too narrow, so it needn't be nearer the real one than the gap without."], "caution": "Some of these results are doubtful; see the notes after them.", "structure": {"cell": {"a": 14.504, "b": 4.909, "c": 15.224}, "sites": [["Cs", "4c", 0.0151, 0.25, 0.1773], ["Cs", "4c", 0.1783, 0.25, 0.5185], ["Ag", "4c", 0.2565, 0.25, 0.8082], ["I", "4c", 0.1314, 0.25, 0.9517], ["I", "4c", 0.2771, 0.25, 0.2132], ["I", "4c", 0.4435, 0.25, 0.8645]], "relaxed_in": "r²SCAN+rVV10", "starting_structure": "a measured one from the Crystallography Open Database"}, "values": {"electronic_permittivity": 3.27, "refractive_index": 1.81, "principal_refractive_indices": [1.793, 1.81, 1.819], "birefringence": 0.026, "reflectance_below_the_gap": 0.083, "electronic_polarisability_Å3_per_formula_unit": 27.8, "electronic_permittivity_tensor": [[3.28, 0, 0], [0, 3.31, 0], [0, 0, 3.21]], "born_charges_e": [{"site": "Cs1", "mean": 1.26, "tensor": [[1.42, 0, 0.15], [0, 1.08, 0], [0.14, 0, 1.29]]}, {"site": "Cs2", "mean": 1.29, "tensor": [[1.19, 0, -0.09], [0, 1.29, 0], [-0.05, 0, 1.41]]}, {"site": "Ag", "mean": 1.09, "tensor": [[1.09, 0, -0.01], [0, 1.31, 0], [-0.06, 0, 0.88]]}, {"site": "I1", "mean": -1.2, "tensor": [[-1.28, 0, 0.13], [0, -1.01, 0], [0.13, 0, -1.32]]}, {"site": "I2", "mean": -1.25, "tensor": [[-0.97, 0, 0.06], [0, -1.66, 0], [0.03, 0, -1.13]]}, {"site": "I3", "mean": -1.2, "tensor": [[-1.45, 0, -0.08], [0, -1.01, 0], [0, 0, -1.14]]}]}, "ground_state": {"method": "r²SCAN+rVV10", "program": "dft", "energy_above_hull_meV_per_atom": 0, "magnetic_order": "none"}, "notes_on_the_results": {"notes": ["Those differ slightly, which adds to the error of any difference between the runs, and can by itself fail a check.", "The field's k-mesh was a little too coarse. So HSE06's response is corrected by two thirds of the change that r²SCAN shows from that mesh to a converged one, since HSE06's electronic permittivity changed by about that share in our tests. Uncorrected, the mean electronic permittivity is 3.23.", "The remaining notes are on the crystal's structure and ground state.", "The ground state's band edges weren't searched for again with spin–orbit coupling, so its gap with that may be too wide."]}, "run_times": {"this_property": ["HSE06 single point (24 atoms, 3 k-points): 31 s on 16 vCPUs (Intel Xeon).", "HSE06 DFPT permittivity and Born charges with their ground state (24 atoms, 3 k-points): 26 min on 32 vCPUs (Intel Xeon).", "r²SCAN DFPT permittivity and Born charges with their ground state (24 atoms, 3 k-points): 68 s on 16 vCPUs (AMD EPYC).", "r²SCAN DFPT permittivity and Born charges with their ground state (24 atoms, 12 k-points, further k-points of its own for the field's response): 6.3 min on 16 vCPUs (Intel Xeon).", "Together these used 16 vCPU-hours."]}}